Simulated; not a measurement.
{"material": "amorphous SiO₂/largely crystalline HfO₂ with an oxide layer of 50% Mg and 50% Sc, at 10.9×10¹⁴ cations/cm²", "family": "thinner and thicker dipole layers between amorphous silica and largely crystalline hafnia", "design": {"dopant": "Sc", "codopant": "Mg", "share": 50, "cations": 12}, "added_cations_1e14_per_cm2": {"Mg": 5.44, "Sc": 5.44}, "method": "Learned potentials made this structure. NEP89 quenched the two films, and PET-MAD relaxed them, and then, with every mass set to 25 u, melted the middle of the stack at 5000 K, held it at 3200 K for 4.5 ps, cooled it to 1400 K in 9 ps and then to 100 K, and relaxed it. r²SCAN at 500 eV (PAW, Γ point, dipole correction) then relaxed it for up to 12 steps, towards 0.12 eV/Å. Atoms tagged 0 stayed where the potentials put them, and those tagged 2 moved as one body. The undoped stacks' and crystalline oxides' values were calculated beforehand in the DFT code, with the same PAW files. A threshold shift is the vacuum step of a blank, which is the same stack with a layer of HfO₂, less this stack's. The blank's layer has as many cations as this one. What HSE06 adds to the blank is taken from a blank with eight. No cell was tested for whether bonds still join the silica to the hafnia.", "check_against_measurements": "At this dose the method failed its check. With La, Al and Y, mean shifts from the blank were 0.37 V off, where predicting no shift gives 0.29, though the three came out in the measured order. From the stack with no layer, which wasn't the check's zero, they were 0.20 V off. The measured values were interpolated or scaled from other doses, and the other elements and quantities are unchecked at this one. Measured with Mg alone, in other stacks: −0.2 V (Ritzenthaler et al., ICICDT 2015) and −0.5 V (Sato et al., VLSI Symposium 2008), both at unknown doses. Measured with Sc alone, in other stacks: −0.05 V for a whole film of its oxide, with fixed charge taken out (Adachi et al., ECS Transactions 11(4), 157, 2007).", "limits": "There is no silicon channel, gate metal or fixed charge, and the layer was put at the interface by hand. The potentials have no explicit long-range electrostatics. PET-MAD's energies favour large dipoles more than r²SCAN's do, so it probably exaggerates differences between layers. The slab's free faces can set its gap. The melt's height is fixed by an assumed volume for each oxide, which the added thickness mostly repeats.", "note": "This is one small glass. Its step scatters from glass to glass by 0.6 to 1.2 V, depending on the layer, so only the mean of many is a prediction. A state's shares are as the DFT code divides it among the atoms, and another division would give other shares.", "zero_of_the_shifts": "The blank only adds HfO₂ to HfO₂, which should shift nothing, yet its vacuum step lies 0.41 ± 0.05 V from that of the stack with no layer, for an unknown cause. So the zero of these shifts is unsure by about that much, and those from the blank were mostly more negative than the measured ones.", "threshold_shift_of_all_cells_V": {"mean": -0.558, "standard_error": 0.078, "cells": 127, "mean_from_the_stack_with_no_layer": -0.146}, "r2SCAN": {"vacuum_step_hafnia_less_silica_eV": -1.158, "slab_gap_eV": 4.079, "highest_filled_state_shares": {"Si": 0.0, "O": 0.94, "Hf": 0.04, "Mg": 0.0, "Sc": 0.01}, "lowest_empty_state_shares": {"Si": 0.0, "O": 0.4, "Hf": 0.59, "Mg": 0.0, "Sc": 0.01}, "threshold_shift_V": -0.105, "largest_force_left_eV_per_angstrom": 0.083, "dopants": {"Mg": {"effective_coordination_number": 4.77, "oxygen_bond_angstrom": 2.075, "share_of_its_oxygens_on_Si": 0.5, "share_of_its_oxygens_on_Hf": 0.58}, "Sc": {"effective_coordination_number": 5.08, "oxygen_bond_angstrom": 2.085, "share_of_its_oxygens_on_Si": 0.44, "share_of_its_oxygens_on_Hf": 0.63}}, "Si_O_Si_bridges": 39, "oxygens_on_one_Si": 18, "O_O_bonds": 0}, "structure_from_the_learned_potentials": {"cell_angstrom": [10.5, 10.5, 29.0], "elements": "Si Si O O Si O Si O Si Si O O O O O O Si O O Si O O Si O O O O O Si O O O O Si O O Si Si O O Si O Si Si O O Si Si O O O O O O Si O O O O O O O Si O O Si O Si Si O O Si O O O Hf Hf O Hf Hf O Hf Hf O O O O O O Hf O O O O O O O O O Hf Hf O O O Hf Hf O O O Hf O O O O Hf O Hf O O Hf Hf O Hf Hf Hf Hf O O O O O Hf O Hf O O O O O Hf O O O Hf O Mg Sc O O O Mg O O Sc O Mg Mg Sc Sc O Mg O O O Mg Sc O O Sc O O", "tags": "101011110001111000100001101100000001100111100011101010011100011000010001112212221112122122111221222121121112122221211122121121211122221121211122111111111111111111111111111", "positions_angstrom": [[0.202, 2.633, 12.162], [3.743, 7.962, 6.063], [1.552, 2.109, 12.799], [6.683, 7.696, 7.958], [10.088, 5.518, 13.255], [1.278, 7.797, 9.416], [5.659, 10.14, 12.038], [2.697, 5.597, 9.09], [7.82, 4.75, 7.116], [2.595, 2.684, 7.393], [5.491, 1.182, 6.23], [3.935, 2.004, 13.356], [4.206, 6.51, 12.113], [6.192, 1.109, 12.786], [6.01, 10.087, 10.455], [7.615, 5.301, 8.635], [2.109, 6.927, 8.373], [10.08, 1.79, 8.229], [6.192, 6.462, 10.446], [6.416, 6.373, 8.843], [4.412, 10.348, 8.192], [3.906, 3.559, 7.712], [4.159, 0.345, 6.655], [8.994, 8.666, 13.431], [4.121, 9.714, 12.358], [9.396, 4.462, 6.953], [3.148, 4.443, 14.654], [4.234, 1.407, 10.485], [6.806, 7.455, 6.347], [1.114, 6.364, 7.241], [6.284, 1.548, 8.726], [2.072, 2.208, 8.829], [2.573, 7.153, 5.211], [4.028, 4.717, 8.833], [5.128, 5.672, 8.18], [0.172, 2.086, 10.654], [10.498, 8.788, 9.33], [6.64, 1.864, 7.161], [7.368, 5.939, 6.091], [9.451, 1.968, 12.974], [1.706, 9.226, 14.522], [0.03, 4.252, 12.339], [10.216, 8.426, 12.423], [9.496, 8.738, 6.419], [3.752, 9.564, 5.763], [1.523, 3.654, 6.719], [5.293, 1.642, 14.137], [0.701, 1.429, 9.291], [4.518, 4.368, 10.367], [0.493, 5.216, 5.024], [5.879, 4.411, 12.405], [6.892, 3.44, 6.884], [8.779, 0.761, 15.17], [9.544, 8.254, 7.98], [1.056, 6.641, 5.649], [9.844, 8.699, 10.831], [0.688, 10.289, 9.278], [2.47, 0.142, 14.684], [3.296, 7.754, 7.628], [2.926, 1.389, 6.502], [8.011, 1.134, 6.763], [1.021, 9.343, 12.961], [9.348, 2.141, 14.578], [10.473, 7.84, 5.466], [5.292, 7.533, 5.731], [9.605, 1.288, 6.735], [10.063, 10.273, 6.354], [5.165, 0.602, 9.459], [0.107, 3.94, 6.015], [7.954, 8.522, 5.876], [10.096, 2.412, 5.627], [5.242, 5.53, 11.408], [3.417, 8.923, 19.795], [0.581, 9.3, 20.278], [1.915, 3.954, 22.16], [8.634, 0.452, 23.541], [7.038, 2.124, 18.583], [4.633, 7.458, 21.966], [3.388, 0.455, 23.551], [6.048, 2.204, 22.441], [6.15, 6.751, 14.198], [4.228, 4.06, 16.307], [1.869, 9.294, 18.515], [9.885, 3.957, 21.955], [2.931, 0.72, 18.731], [9.884, 0.455, 21.959], [4.684, 2.208, 23.917], [5.873, 9.234, 20.279], [4.633, 0.458, 21.963], [0.801, 5.705, 22.441], [6.151, 7.386, 18.298], [5.633, 3.835, 18.243], [5.521, 2.17, 20.224], [9.882, 7.456, 21.956], [1.914, 7.456, 22.161], [5.876, 5.199, 16.177], [9.932, 2.207, 23.915], [7.492, 9.206, 23.965], [7.491, 5.7, 23.97], [9.483, 9.848, 16.602], [6.048, 9.205, 22.443], [0.483, 2.089, 20.224], [6.41, 9.056, 12.969], [2.241, 2.205, 23.977], [9.785, 7.505, 19.722], [9.664, 0.484, 19.843], [5.45, 0.381, 15.138], [2.242, 9.205, 23.976], [0.369, 0.254, 18.04], [3.386, 7.455, 23.553], [7.163, 0.454, 22.15], [4.634, 3.962, 21.966], [1.913, 0.455, 22.163], [2.828, 3.626, 19.024], [0.801, 2.204, 22.445], [8.506, 9.204, 20.137], [7.07, 5.549, 17.874], [5.885, 5.639, 20.311], [9.933, 9.201, 23.916], [8.637, 7.451, 23.542], [9.617, 4.303, 16.367], [7.49, 2.202, 23.964], [4.496, 0.268, 19.857], [4.834, 7.425, 19.865], [0.8, 9.204, 22.444], [1.766, 5.46, 18.72], [7.164, 3.955, 22.151], [1.043, 7.381, 18.432], [3.452, 5.966, 19.726], [9.146, 8.397, 17.938], [7.16, 7.452, 22.157], [3.386, 3.954, 23.552], [9.932, 5.702, 23.912], [8.636, 3.952, 23.54], [0.522, 5.675, 20.32], [8.593, 5.898, 19.249], [4.683, 5.705, 23.927], [7.743, 8.995, 15.899], [2.24, 5.705, 23.972], [4.518, 4.098, 19.911], [8.401, 5.941, 16.33], [0.372, 4.087, 17.956], [4.685, 9.207, 23.922], [6.046, 5.702, 22.449], [5.698, 2.996, 14.926], [4.746, 2.813, 11.676], [7.944, 7.397, 14.679], [3.283, 2.262, 16.39], [8.271, 0.494, 18.079], [8.136, 3.625, 17.671], [1.579, 2.173, 18.549], [8.39, 3.42, 14.92], [0.196, 2.632, 15.387], [6.737, 4.736, 14.295], [0.269, 5.411, 14.798], [7.34, 10.165, 14.342], [9.646, 3.956, 19.941], [2.192, 6.053, 15.123], [3.948, 0.347, 16.581], [3.089, 9.17, 16.989], [2.73, 0.545, 12.626], [2.865, 5.557, 16.93], [8.347, 2.195, 20.007], [8.512, 5.704, 13.506], [2.217, 2.418, 14.636], [4.679, 7.884, 13.397], [2.733, 7.913, 14.426], [0.513, 8.996, 15.603], [7.25, 9.185, 18.562], [5.646, 0.445, 18.178], [0.218, 6.858, 12.58]]}, "structure_after_r2SCAN": {"cell_angstrom": [10.5, 10.5, 29.0], "elements": "Si Si O O Si O Si O Si Si O O O O O O Si O O Si O O Si O O O O O Si O O O O Si O O Si Si O O Si O Si Si O O Si Si O O O O O O Si O O O O O O O Si O O Si O Si Si O O Si O O O Hf Hf O Hf Hf O Hf Hf O O O O O O Hf O O O O O O O O O Hf Hf O O O Hf Hf O O O Hf O O O O Hf O Hf O O Hf Hf O Hf Hf Hf Hf O O O O O Hf O Hf O O O O O Hf O O O Hf O Mg Sc O O O Mg O O Sc O Mg Mg Sc Sc O Mg O O O Mg Sc O O Sc O O", "tags": "101011110001111000100001101100000001100111100011101010011100011000010001112212221112122122111221222121121112122221211122121121211122221121211122111111111111111111111111111", "positions_angstrom": [[0.321, 2.458, 12.093], [3.743, 7.962, 6.063], [1.699, 1.882, 12.621], [6.683, 7.696, 7.958], [10.199, 5.346, 13.146], [1.289, 7.793, 9.418], [5.852, 9.943, 11.914], [2.704, 5.6, 9.098], [7.82, 4.75, 7.116], [2.595, 2.684, 7.393], [5.491, 1.182, 6.23], [4.091, 1.762, 13.237], [4.247, 6.303, 12.149], [6.39, 0.887, 12.666], [6.12, 9.989, 10.317], [7.615, 5.301, 8.635], [2.109, 6.927, 8.373], [10.08, 1.79, 8.229], [6.2, 6.416, 10.453], [6.416, 6.373, 8.843], [4.412, 10.348, 8.192], [3.906, 3.559, 7.712], [4.159, 0.345, 6.655], [9.166, 8.469, 13.47], [4.319, 9.504, 12.239], [9.396, 4.462, 6.953], [3.271, 4.099, 14.455], [4.252, 1.264, 10.504], [6.806, 7.455, 6.347], [1.114, 6.364, 7.241], [6.284, 1.548, 8.726], [2.072, 2.208, 8.829], [2.573, 7.153, 5.211], [4.028, 4.717, 8.833], [5.128, 5.672, 8.18], [0.159, 2.033, 10.577], [10.495, 8.76, 9.324], [6.64, 1.864, 7.161], [7.368, 5.939, 6.091], [9.58, 1.738, 12.854], [1.912, 8.984, 14.334], [0.182, 4.065, 12.292], [10.315, 8.253, 12.367], [9.496, 8.738, 6.419], [3.752, 9.564, 5.763], [1.523, 3.654, 6.719], [5.464, 1.401, 13.979], [0.718, 1.384, 9.249], [4.542, 4.294, 10.329], [0.493, 5.216, 5.024], [5.977, 4.247, 12.318], [6.892, 3.44, 6.884], [8.908, 0.506, 15.021], [9.544, 8.254, 7.98], [1.056, 6.641, 5.649], [9.844, 8.625, 10.82], [0.694, 10.252, 9.238], [2.662, -0.097, 14.49], [3.296, 7.754, 7.628], [2.926, 1.389, 6.502], [8.011, 1.134, 6.763], [1.163, 9.128, 12.818], [9.462, 1.896, 14.447], [10.473, 7.84, 5.466], [5.292, 7.533, 5.731], [9.605, 1.288, 6.735], [10.063, 10.273, 6.354], [5.211, 0.544, 9.441], [0.107, 3.94, 6.015], [7.954, 8.522, 5.876], [10.096, 2.412, 5.627], [5.312, 5.402, 11.392], [3.626, 8.528, 19.462], [0.813, 8.94, 19.975], [2.14, 3.557, 21.851], [8.86, 0.056, 23.233], [7.262, 1.748, 18.346], [4.858, 7.061, 21.658], [3.613, 0.058, 23.243], [6.274, 1.807, 22.133], [6.29, 6.557, 14.114], [4.328, 3.746, 16.143], [2.069, 8.92, 18.194], [10.111, 3.56, 21.647], [3.151, 0.346, 18.456], [10.11, 0.058, 21.651], [4.909, 1.811, 23.609], [6.084, 8.842, 19.985], [4.859, 0.061, 21.655], [1.027, 5.308, 22.133], [6.324, 7.047, 18.005], [5.814, 3.402, 17.968], [5.737, 1.775, 19.948], [10.108, 7.059, 21.648], [2.139, 7.06, 21.853], [5.951, 4.928, 16.039], [10.157, 1.81, 23.607], [7.717, 8.809, 23.657], [7.717, 5.304, 23.662], [9.701, 9.572, 16.358], [6.274, 8.808, 22.135], [0.727, 1.714, 19.912], [6.62, 8.832, 12.787], [2.467, 1.808, 23.668], [9.991, 7.164, 19.416], [9.884, 0.115, 19.556], [5.612, 0.121, 14.957], [2.468, 8.808, 23.668], [0.59, -0.079, 17.742], [3.612, 7.058, 23.245], [7.389, 0.058, 21.841], [4.859, 3.565, 21.657], [2.139, 0.058, 21.855], [3.071, 3.284, 18.623], [1.026, 1.807, 22.136], [8.72, 8.826, 19.806], [7.178, 5.168, 17.733], [6.127, 5.228, 19.934], [10.158, 8.804, 23.607], [8.863, 7.054, 23.234], [9.773, 4.061, 16.194], [7.716, 1.805, 23.656], [4.724, -0.132, 19.563], [5.028, 7.061, 19.566], [1.026, 8.807, 22.136], [1.978, 5.124, 18.455], [7.389, 3.558, 21.843], [1.255, 7.02, 18.148], [3.664, 5.568, 19.491], [9.409, 8.063, 17.615], [7.386, 7.056, 21.849], [3.612, 3.558, 23.244], [10.158, 5.305, 23.604], [8.862, 3.555, 23.232], [0.736, 5.3, 20.039], [8.803, 5.583, 18.956], [4.909, 5.308, 23.619], [7.808, 8.77, 15.845], [2.466, 5.308, 23.664], [4.711, 3.702, 19.622], [8.468, 5.632, 16.135], [0.56, 3.773, 17.728], [4.911, 8.81, 23.614], [6.272, 5.305, 22.14], [5.842, 2.744, 14.793], [4.724, 2.744, 11.626], [8.073, 7.136, 14.65], [3.372, 1.948, 16.22], [8.509, 0.164, 17.837], [8.34, 3.298, 17.504], [1.813, 1.813, 18.197], [8.516, 3.178, 14.778], [0.327, 2.374, 15.222], [6.87, 4.516, 14.213], [0.402, 5.228, 14.674], [7.468, 9.907, 14.23], [9.897, 3.559, 19.634], [2.382, 5.772, 14.838], [4.111, 0.05, 16.374], [3.336, 8.822, 16.711], [2.926, 0.353, 12.381], [3.024, 5.312, 16.658], [8.556, 1.806, 19.784], [8.625, 5.505, 13.381], [2.359, 2.123, 14.468], [4.857, 7.727, 13.325], [2.916, 7.677, 14.221], [0.769, 8.719, 15.448], [7.45, 8.813, 18.164], [5.87, 0.07, 17.901], [0.308, 6.679, 12.44]]}, "run_times": ["melt and quench of 2 cells with the learned potential PET-MAD, 64 runs (171 atoms): 2,186 to 6,576 s each on 4 vCPUs (AMD EPYC, Intel Xeon).", "r²SCAN relaxation, 127 runs (171 atoms): 106 to 808 s each on 16 vCPUs (AMD EPYC, Intel Xeon).", "HSE06 single point, 4 runs (171 atoms): 643 to 748 s each on 16 vCPUs (AMD EPYC)."]}